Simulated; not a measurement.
{"material": "amorphous SiO₂/largely crystalline HfO₂ with an oxide layer of 75% Ta and 25% P", "family": "dipole layers between amorphous silica and largely crystalline hafnia", "design": {"dopant": "Ta", "codopant": "P", "share": 25}, "added_cations_1e14_per_cm2": {"P": 1.81, "Ta": 5.44}, "method": "Learned potentials made this structure. NEP89 quenched the two films, and PET-MAD relaxed them, and then, with every mass set to 25 u, melted the middle of the stack at 5000 K, held it at 3200 K for 4.5 ps, cooled it to 1400 K in 9 ps and then to 100 K, and relaxed it. r²SCAN at 500 eV (PAW, Γ point, dipole correction) then relaxed it for up to 12 steps, towards 0.12 eV/Å. Atoms tagged 0 stayed where the potentials put them, and those tagged 2 moved as one body. The undoped stacks' and crystalline oxides' values were calculated beforehand in the DFT code, with the same PAW files. A threshold shift is the vacuum step of a blank, which is the same stack with a layer of HfO₂, less this stack's. In trials with P alone, no chain of bonds joined the silica to the hafnia in 3 of 16 cells. The shift of such a cell is that of two separate faces with the oxide between them, and not of a bonded gate stack.", "check_against_measurements": "This method missed its check: for six elements, differences between mean shifts were 0.32 V off, where 0.25 was allowed and predicting no change gives 0.44. That supports a large change's direction, and not its size. The other quantities are unchecked.", "limits": "There is no silicon channel, gate metal or fixed charge, and the layer was put at the interface by hand. The potentials have no explicit long-range electrostatics. PET-MAD's energies favour large dipoles more than r²SCAN's do, so it probably exaggerates differences between layers. The slab's free faces can set its gap. The melt's height is fixed by an assumed volume for each oxide, which the added thickness mostly repeats.", "note": "This is one small glass. Its step scatters from glass to glass by 0.6 to 1.2 V, depending on the layer, so only the mean of many is a prediction. A state's shares are as the DFT code divides it among the atoms, and another division would give other shares.", "zero_of_the_shifts": "The blank only adds HfO₂ to HfO₂, which should shift nothing, yet its vacuum step lies 0.26 ± 0.05 V from that of the stack with no layer, for an unknown cause. So the zero of these shifts is unsure by about that much, and those from the blank were mostly more negative than the measured ones. This layer's mean shift is negative from the blank and positive from the stack with no layer, so the calculation doesn't show which way it moves a threshold.", "threshold_shift_of_all_cells_V": {"mean": -0.209, "standard_error": 0.077, "cells": 125, "mean_from_the_stack_with_no_layer": 0.042}, "r2SCAN": {"vacuum_step_hafnia_less_silica_eV": -0.745, "slab_gap_eV": 3.944, "highest_filled_state_shares": {"O": 0.95, "Si": 0.0, "Hf": 0.04, "Ta": 0.01, "P": 0.0}, "lowest_empty_state_shares": {"O": 0.35, "Si": 0.0, "Hf": 0.08, "Ta": 0.56, "P": 0.0}, "threshold_shift_V": -0.669, "largest_force_left_eV_per_angstrom": 0.091, "dopants": {"P": {"effective_coordination_number": 3.98, "oxygen_bond_angstrom": 1.535, "share_of_its_oxygens_on_Si": 0.25, "share_of_its_oxygens_on_Hf": 0.25}, "Ta": {"effective_coordination_number": 5.14, "oxygen_bond_angstrom": 1.944, "share_of_its_oxygens_on_Si": 0.08, "share_of_its_oxygens_on_Hf": 0.62}}, "Si_O_Si_bridges": 45, "oxygens_on_one_Si": 5, "O_O_bonds": 0}, "structure_from_the_learned_potentials": {"cell_angstrom": [10.5, 10.5, 30.0], "elements": "O O O O O Si Si O Si Si Si O Si Si O O O Si O Si Si O O Si Si Si O O O O O Si O O O O O O O O Si O O O Si O O O O O O O O Si O O O Si Si O Si Si Si O Si O Si O O O O O Hf O O O Hf O Hf O O O O O O O Hf O O O Hf Hf O O O O Hf O O O O O O Hf Hf O Hf O Hf O O Hf O O Hf Hf O O Hf O Hf O Hf O Hf O Hf O O Hf O Hf O O Hf O O O O O O O Hf Hf O O O Ta Ta O O O O O Ta O O Ta O O O O O P P O O O Ta O O Ta", "tags": "1010110000001111001011010011000100110011101000010101110010110100101101102112222212121122122122212121111111122221112221122112111222121212212112111111111111111111111111111111", "positions_angstrom": [[9.925, 7.44, 10.812], [6.463, 9.793, 5.322], [8.283, 5.978, 12.269], [7.145, 3.904, 5.703], [5.679, 5.287, 12.634], [9.346, 0.791, 9.092], [5.062, 9.721, 6.16], [4.737, 3.018, 6.246], [2.286, 0.317, 6.24], [1.471, 7.931, 7.509], [6.609, 5.971, 8.595], [3.157, 4.156, 7.976], [2.119, 5.583, 11.866], [9.643, 5.926, 11.38], [1.24, 8.118, 9.08], [3.105, 4.496, 12.549], [5.326, 6.929, 8.221], [5.747, 4.28, 6.438], [2.54, 7.034, 12.39], [3.699, 2.698, 7.436], [0.336, 8.688, 10.284], [4.318, 4.169, 14.816], [3.79, 0.089, 5.604], [4.573, 4.191, 13.208], [8.681, 3.822, 6.271], [6.807, 9.943, 8.589], [9.93, 9.978, 9.868], [4.207, 8.796, 11.575], [4.597, 8.189, 6.05], [6.177, 4.528, 7.989], [0.676, 4.201, 8.615], [3.669, 1.795, 10.021], [8.748, 3.639, 7.891], [8.982, 10.395, 5.383], [0.511, 5.403, 12.125], [6.657, 5.972, 10.214], [1.889, 9.407, 6.951], [8.011, 6.479, 7.875], [9.765, 2.2, 9.805], [7.716, 0.734, 9.037], [2.151, 4.233, 9.238], [4.516, 2.015, 8.655], [4.557, 7.701, 16.245], [9.978, 0.842, 7.599], [9.97, 1.032, 5.983], [5.452, 10.163, 7.699], [8.366, 7.775, 5.56], [2.462, 2.854, 10.092], [2.732, 6.909, 7.257], [1.432, 9.174, 11.367], [0.962, 0.732, 5.376], [2.647, 9.367, 13.59], [3.858, 0.666, 10.998], [2.729, 8.616, 12.149], [9.45, 2.54, 5.624], [2.49, 1.681, 7.113], [6.48, 7.868, 12.129], [7.912, 9.303, 5.901], [5.769, 9.228, 11.525], [6.337, 9.29, 9.991], [9.066, 6.73, 6.615], [6.731, 6.281, 11.828], [4.341, 6.862, 6.911], [4.889, 5.607, 6.006], [6.047, 1.481, 13.272], [9.337, 5.275, 5.933], [9.728, 3.701, 9.167], [6.157, 0.125, 12.353], [0.046, 7.358, 6.945], [2.359, 5.466, 10.245], [9.294, 4.821, 10.234], [7.828, 9.237, 7.535], [9.615, 9.39, 23.138], [4.032, 5.812, 21.062], [1.562, 5.912, 20.806], [0.228, 0.64, 22.858], [6.947, 7.639, 24.229], [5.795, 2.39, 24.668], [4.356, 2.388, 23.148], [2.987, 9.381, 24.611], [0.274, 9.815, 17.293], [0.543, 5.89, 24.674], [5.039, 2.298, 17.23], [5.796, 5.893, 24.668], [9.074, 4.086, 14.689], [4.396, 0.764, 19.269], [6.947, 4.14, 24.234], [2.986, 5.884, 24.622], [1.596, 9.443, 20.654], [0.229, 4.138, 22.861], [9.612, 2.39, 23.141], [2.86, 7.466, 20.535], [2.95, 0.638, 22.663], [5.476, 4.138, 22.852], [2.987, 2.38, 24.627], [6.95, 1.356, 18.619], [9.614, 5.89, 23.137], [9.593, 0.609, 19.201], [0.544, 2.387, 24.678], [2.695, 5.631, 16.898], [1.609, 2.314, 20.886], [5.394, 10.165, 17.172], [6.936, 6.047, 20.334], [2.756, 0.618, 20.585], [8.0, 4.192, 20.563], [6.781, 2.402, 20.86], [0.169, 9.292, 19.254], [5.477, 7.636, 22.843], [4.358, 5.886, 23.148], [2.953, 7.626, 22.662], [8.234, 2.394, 24.606], [7.945, 7.85, 20.47], [4.128, 9.24, 20.893], [4.264, 7.245, 18.908], [1.695, 7.635, 24.247], [1.694, 4.135, 24.254], [8.203, 4.14, 22.649], [1.502, 7.503, 18.859], [5.151, 9.176, 19.02], [8.203, 0.644, 22.649], [6.944, 0.64, 24.231], [0.008, 5.607, 17.213], [0.227, 2.4, 19.332], [8.234, 9.39, 24.599], [0.187, 5.899, 19.243], [9.23, 3.983, 18.924], [8.045, 0.723, 20.493], [2.951, 4.128, 22.67], [0.544, 9.388, 24.675], [4.36, 9.386, 23.14], [2.562, 2.632, 16.654], [1.696, 0.636, 24.249], [9.363, 2.463, 20.975], [0.231, 7.64, 22.853], [2.736, 4.17, 20.569], [5.796, 9.39, 24.661], [8.235, 5.894, 24.601], [9.381, 5.766, 20.952], [8.205, 7.638, 22.646], [9.311, 9.419, 21.013], [6.505, 4.093, 19.063], [5.474, 0.64, 22.846], [9.181, 4.348, 16.852], [3.319, 0.889, 17.392], [9.409, 1.591, 14.535], [7.593, 2.705, 15.925], [7.446, 2.459, 13.357], [6.302, 6.011, 18.382], [6.51, 1.034, 16.652], [6.733, 7.903, 18.625], [4.185, 2.492, 21.019], [1.858, 8.26, 15.693], [5.014, 2.651, 12.767], [5.257, 5.193, 17.111], [5.419, 2.532, 19.423], [9.441, 7.682, 19.146], [10.187, 2.278, 17.106], [3.735, 4.104, 16.662], [1.786, 1.025, 18.76], [6.788, 9.61, 20.384], [0.537, 10.194, 14.738], [8.194, 0.08, 16.476], [5.861, 1.01, 14.81], [1.93, 9.588, 14.93], [8.395, 2.732, 14.565], [2.81, 0.106, 15.631], [7.796, 5.706, 17.359], [3.186, 9.352, 18.072], [9.967, 0.596, 16.244], [1.273, 4.125, 19.117], [3.904, 3.74, 18.879], [3.066, 7.57, 17.123]]}, "structure_after_r2SCAN": {"cell_angstrom": [10.5, 10.5, 30.0], "elements": "O O O O O Si Si O Si Si Si O Si Si O O O Si O Si Si O O Si Si Si O O O O O Si O O O O O O O O Si O O O Si O O O O O O O O Si O O O Si Si O Si Si Si O Si O Si O O O O O Hf O O O Hf O Hf O O O O O O O Hf O O O Hf Hf O O O O Hf O O O O O O Hf Hf O Hf O Hf O O Hf O O Hf Hf O O Hf O Hf O Hf O Hf O Hf O O Hf O Hf O O Hf O O O O O O O Hf Hf O O O Ta Ta O O O O O Ta O O Ta O O O O O P P O O O Ta O O Ta", "tags": "1010110000001111001011010011000100110011101000010101110010110100101101102112222212121122122122212121111111122221112221122112111222121212212112111111111111111111111111111111", "positions_angstrom": [[9.952, 7.426, 10.815], [6.463, 9.793, 5.322], [8.336, 5.966, 12.273], [7.145, 3.904, 5.703], [5.748, 5.214, 12.562], [9.342, 0.784, 9.096], [5.062, 9.721, 6.16], [4.737, 3.018, 6.246], [2.286, 0.317, 6.24], [1.471, 7.931, 7.509], [6.609, 5.971, 8.595], [3.157, 4.156, 7.976], [2.179, 5.544, 11.837], [9.693, 5.909, 11.384], [1.241, 8.113, 9.074], [3.176, 4.446, 12.487], [5.326, 6.929, 8.221], [5.747, 4.28, 6.438], [2.62, 7.001, 12.318], [3.699, 2.698, 7.436], [0.342, 8.681, 10.282], [4.48, 4.03, 14.689], [3.79, 0.089, 5.604], [4.661, 4.103, 13.095], [8.681, 3.822, 6.271], [6.807, 9.943, 8.589], [9.933, 9.969, 9.864], [4.261, 8.69, 11.266], [4.597, 8.189, 6.05], [6.177, 4.528, 7.989], [0.676, 4.201, 8.615], [3.638, 1.758, 9.999], [8.748, 3.639, 7.891], [8.982, 10.395, 5.383], [0.571, 5.381, 12.104], [6.706, 5.96, 10.2], [1.889, 9.407, 6.951], [8.011, 6.479, 7.875], [9.766, 2.193, 9.804], [7.708, 0.743, 9.033], [2.15, 4.214, 9.228], [4.516, 2.015, 8.655], [4.823, 7.55, 15.975], [9.978, 0.842, 7.599], [9.97, 1.032, 5.983], [5.452, 10.163, 7.699], [8.366, 7.775, 5.56], [2.447, 2.829, 10.071], [2.732, 6.909, 7.257], [1.471, 9.144, 11.34], [0.962, 0.732, 5.376], [2.969, 9.33, 13.396], [3.791, 0.621, 10.969], [2.836, 8.562, 11.978], [9.45, 2.54, 5.624], [2.49, 1.681, 7.113], [6.486, 7.808, 12.134], [7.912, 9.303, 5.901], [5.816, 9.128, 11.438], [6.454, 9.175, 9.941], [9.066, 6.73, 6.615], [6.787, 6.237, 11.816], [4.341, 6.862, 6.911], [4.889, 5.607, 6.006], [6.144, 1.412, 13.121], [9.337, 5.275, 5.933], [9.731, 3.693, 9.167], [6.181, 0.048, 12.211], [0.046, 7.358, 6.945], [2.394, 5.448, 10.214], [9.316, 4.812, 10.238], [7.828, 9.237, 7.535], [9.927, 9.229, 22.893], [4.334, 5.652, 20.806], [1.857, 5.771, 20.554], [0.54, 0.48, 22.614], [7.258, 7.479, 23.984], [6.107, 2.229, 24.423], [4.668, 2.228, 22.904], [3.299, 9.221, 24.366], [0.524, 9.677, 17.024], [0.855, 5.73, 24.429], [5.312, 2.155, 17.062], [6.108, 5.733, 24.423], [9.277, 3.926, 14.415], [4.688, 0.601, 19.062], [7.259, 3.98, 23.989], [3.298, 5.724, 24.377], [1.894, 9.282, 20.42], [0.54, 3.978, 22.617], [9.924, 2.23, 22.896], [3.172, 7.31, 20.292], [3.262, 0.478, 22.418], [5.787, 3.978, 22.607], [3.299, 2.22, 24.382], [7.231, 1.204, 18.393], [9.926, 5.73, 22.892], [9.882, 0.458, 18.96], [0.855, 2.227, 24.433], [2.94, 5.518, 16.737], [1.9, 2.155, 20.64], [5.677, 10.0, 16.952], [7.255, 5.908, 20.107], [3.048, 0.453, 20.36], [8.306, 4.035, 20.318], [7.086, 2.24, 20.629], [0.483, 9.152, 19.0], [5.789, 7.476, 22.598], [4.67, 5.726, 22.903], [3.265, 7.466, 22.418], [8.546, 2.233, 24.361], [8.261, 7.705, 20.222], [4.43, 9.08, 20.656], [4.573, 7.103, 18.658], [2.007, 7.475, 24.002], [2.006, 3.974, 24.009], [8.515, 3.979, 22.404], [1.799, 7.369, 18.61], [5.466, 9.029, 18.797], [8.515, 0.484, 22.404], [7.256, 0.48, 23.987], [0.268, 5.45, 16.96], [0.519, 2.238, 19.083], [8.546, 9.23, 24.354], [0.488, 5.766, 18.986], [9.478, 3.783, 18.644], [8.347, 0.571, 20.258], [3.263, 3.967, 22.425], [0.856, 9.227, 24.43], [4.672, 9.226, 22.895], [2.81, 2.483, 16.505], [2.007, 0.476, 24.005], [9.67, 2.316, 20.727], [0.543, 7.48, 22.608], [3.004, 4.017, 20.345], [6.107, 9.229, 24.416], [8.547, 5.733, 24.356], [9.694, 5.594, 20.688], [8.517, 7.477, 22.401], [9.625, 9.263, 20.762], [6.766, 3.962, 18.872], [5.785, 0.48, 22.602], [9.44, 4.208, 16.596], [3.61, 0.747, 17.193], [9.592, 1.428, 14.249], [7.828, 2.552, 15.703], [7.581, 2.331, 13.154], [6.572, 5.865, 18.171], [6.782, 0.886, 16.451], [7.04, 7.758, 18.397], [4.484, 2.339, 20.79], [2.134, 8.154, 15.446], [5.12, 2.587, 12.601], [5.506, 5.029, 16.929], [5.707, 2.382, 19.21], [9.748, 7.541, 18.89], [10.458, 2.117, 16.823], [3.951, 3.972, 16.541], [2.057, 0.823, 18.542], [7.098, 9.458, 20.159], [0.816, 10.088, 14.472], [8.442, -0.07, 16.203], [5.991, 0.944, 14.655], [2.207, 9.496, 14.718], [8.591, 2.574, 14.325], [3.053, 0.014, 15.446], [8.05, 5.552, 17.121], [3.488, 9.199, 17.848], [10.222, 0.452, 15.963], [1.54, 3.973, 18.885], [4.164, 3.581, 18.675], [3.348, 7.452, 16.878]]}, "run_times": ["melt and quench of 2 cells with the learned potential PET-MAD, 64 runs (172 atoms): 3,131 to 8,071 s each on 4 vCPUs (AMD EPYC).", "r²SCAN relaxation, 128 runs (172 atoms): 114 to 1,486 s each on 16 vCPUs (AMD EPYC, Intel Xeon).", "HSE06 single point, 4 runs (172 atoms): 612 to 1,026 s each on 16 vCPUs (AMD EPYC, Intel Xeon)."]}